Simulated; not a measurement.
{"formula": "Ce6OsBr10", "space_group": "P-1", "property": "orbital make-up of the electronic states", "method": {"name": "r²SCAN+U (U = 1 eV on Ce), with Löwdin's projections of the states", "program": "dft", "known_error": "We haven't tested it with a U on an f shell, and without a U another choice of orbitals often changes a share by 10 to 60% of itself, and typically moves a centre by 0.1 eV, or by 0.3 for an early metal's d and 0.7 for a metal's p."}, "notes": ["The DFT code projects the states on free atoms' orbitals, made orthogonal by Löwdin's method, and our own script averages over energy, so counts and shares are approximate.", "A shell's centre is the mean energy of the middle 80% of its filled states, over all its element's atoms, and its marks are the means around their 10% and 90% points. Its count includes its share of the bonds, so a formally empty shell has one too.", "Energies are from the valence-band top, and states are counted down to −12 eV, or −17 for Ce 5d and Br 4p. A shell may have gaps between its marks, so its centre is a mean and needn't be a level. Weight in a distant band can pull a mark far out, and the centre too.", "The U lowers the filled states of the shell that it acts on and raises the empty ones, so these figures depend on its size.", "The shares of the highest filled and the lowest empty state are means over any states that are degenerate with them. Those within 0.3 eV can differ, since a flatter band nearby can outweigh that state.", "The rest of the states lies in shells that aren't named, such as most elements' outer s, or in no orbital, as between the atoms. Most metals' empty p shells aren't projected on, so their neighbours' counts and shares take in part of that weight.", "The d shell of Ce is wide enough to take in part of the neighbours' states, so its weight in the filled states can be too high.", "These states are calculated without spin–orbit coupling, which would split Br 4p, Ce 4f and Os 5d.", "The remaining notes are on the crystal's structure and ground state.", "In our tests on UO₂, CeO₂ and CeF₃, the gap in r²SCAN+U was about 1 to 3 eV too narrow (against the measured gaps in Chen and Kaltsoyannis, J. Phys. Chem. C 126, 11426, 2022; Lukens et al., Chemical Science, 2023; and Itoh et al., Journal of Luminescence, 2009).", "r²SCAN+U can choose the wrong magnetic order, or give one to a crystal that really has none."], "caution": "The crystal's structure or ground state is in some doubt; see the notes after the results.", "structure": {"cell": {"a": 7.762, "b": 9.519, "c": 9.509, "alpha": 109.54, "beta": 97.29, "gamma": 106.93}, "sites": [["Ce", "2i", 0.0257, 0.7007, 0.9025], ["Ce", "2i", 0.1272, 0.0485, 0.7581], ["Ce", "2i", 0.3812, 0.1519, 0.1994], ["Os", "1a", 0, 0, 0], ["Br", "2i", 0.0904, 0.3712, 0.8295], ["Br", "2i", 0.1925, 0.7348, 0.6392], ["Br", "2i", 0.2551, 0.0839, 0.4614], ["Br", "2i", 0.3648, 0.4701, 0.2826], ["Br", "2i", 0.45, 0.8251, 0.0782]], "relaxed_in": "r²SCAN+U (U = 1 eV on Ce)", "starting_structure": "a guess, made by putting other elements into another crystal's structure, and relaxing or resizing it with learned potentials"}, "values": {"filled_shells": {"Ce 5d": {"electrons_per_atom": 1.8, "centre_eV": -3.3, "lower_mark_eV": null, "upper_mark_eV": -0.2}, "Ce 4f": {"electrons_per_atom": 1.2, "centre_eV": -1.36, "lower_mark_eV": -2.5, "upper_mark_eV": -1.1}, "Os 5d": {"electrons_per_atom": 6.8, "centre_eV": -2.31, "lower_mark_eV": -2.8, "upper_mark_eV": -1.9}, "Br 4p": {"electrons_per_atom": 5.3, "centre_eV": -4.87, "lower_mark_eV": -5.8, "upper_mark_eV": -4.1}}, "shares_within_0.3_eV_of_the_valence_band_top_percent": {"Ce 5d": 72, "Ce 4f": 8, "Br 4p": 5, "the rest": 16}, "shares_within_0.3_eV_of_the_conduction_band_bottom_percent": {"Ce 4f": 76, "Ce 5d": 18, "Br 4p": 2, "the rest": 4}, "shares_of_the_highest_filled_state_percent": {"Ce 5d": 73, "Ce 4f": 7, "Br 4p": 4, "the rest": 16}, "shares_of_the_lowest_empty_state_percent": {"Ce 5d": 61, "Ce 4f": 23, "Br 4p": 3, "Os 5d": 1, "the rest": 12}}, "ground_state": {"method": "r²SCAN+U", "program": "dft", "energy_above_hull_meV_per_atom": 0, "magnetic_order": "antiferromagnetic", "kind_of_order_is_decided_in_this_method": false}, "notes_on_the_results": {"notes": ["Part of Ce 5d lies far down, among the s bands, which pull its lower mark down to −7.4 eV, so that isn't given as a value.", "The remaining notes are on the crystal's structure and ground state.", "The magnetic order is undecided, since the lowest states are too close to rank with confidence.", "The gap depends on the order: in r²SCAN+U and on the same k-points, another state, with a net moment of 8.0 μB per formula unit, has a gap that is 0.13 eV narrower.", "The electrons with a U may settle in several states, and this is the lowest that a search found in this cell."]}, "run_times": {"this_property": ["r²SCAN+U single point with density of states (34 atoms, 36 k-points, 168-point k-mesh for the density of states, spin-polarised): 13 min on 16 vCPUs (Intel Xeon)."]}}